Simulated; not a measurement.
{"formula": "HfNiGe", "space_group": "Pnma", "property": "electric field gradients and quadrupole couplings", "method": {"name": "r²SCAN", "program": "our DFT code", "known_error": "In our tests on 74 crystals, 83 quadrupole couplings of various elements lay typically 10% from the measured ones, and within 25% four times in five, though small ones can be far off."}, "notes": ["The gradients are for atoms at rest. Vzz is the tensor's principal value of largest size. A coupling is the size of eQVzz/h, for the isotope's tabulated quadrupole moment Q (Stone, IAEA, INDC(NDS)-0833, 2021).", "Spin–orbit coupling is left out, which can move the gradients at and beside Hf. In our tests it moved some heavy elements' by next to nothing, and Bi's in Bi₂Se₃ by over half.", "The gradient at Ni is less sure than the known error says. In our repeats of gradients over 0.3 × 10²¹ V/m² that passed our other checks, our DFT code's and VASP's sizes differed by over a quarter at 17 of 48 sites of Ni and 12 of 44 of Ir, against 4% of all others.", "The remaining notes are on the crystal's structure and ground state.", "A real form can lie above another if it is made at high pressure or temperature. DFT can also misrank two forms, as r²SCAN puts rutile above anatase, and hcp Co above bcc."], "caution": "Some of these results are doubtful; see the notes after them.", "structure": {"cell": {"a": 6.49, "b": 3.848, "c": 7.269}, "sites": [["Hf", "4c", 0.0184, 0.25, 0.1902], ["Ni", "4c", 0.1389, 0.25, 0.5622], ["Ge", "4c", 0.2652, 0.25, 0.8851]], "relaxed_in": "r²SCAN", "starting_structure": "a calculated one from the Materials Project"}, "values": {"sites": {"Hf": {"Vzz_1e21_V_per_m2": -9.39, "asymmetry": 0.29, "isotope": "177Hf", "quadrupole_coupling_size_MHz": 765, "highest_NQR_line_MHz": 163}, "Ni": {"Vzz_1e21_V_per_m2": 2.0, "asymmetry": 0.93, "isotope": "61Ni", "quadrupole_coupling_size_MHz": 7.82, "highest_NQR_line_MHz": 4.44}, "Ge": {"Vzz_1e21_V_per_m2": 6.23, "asymmetry": 0.01, "Vzz_axis": "at 54° to its shortest bond (to Ni)", "isotope": "73Ge", "quadrupole_coupling_size_MHz": 29.5, "highest_NQR_line_MHz": 4.92}}}, "ground_state": {"method": "r²SCAN", "program": "our DFT code", "energy_above_hull_meV_per_atom": 37, "magnetic_order": "none"}, "notes_on_the_results": {"notes": ["Among the atoms of Ge, Vzz lies along 2 different directions.", "By Löwdin's projections, Ge's p orbital along the axis of Vzz holds 1.08 electrons, and the two across it 1.14 each on average. These counts move charge from anions to cations, so they compare only between sites with like neighbours, and to about 0.03 electron. In our tests an imbalance of under 0.2 electron followed the gradient poorly.", "At Hf and Ni, a coarser mesh of k-points may change the gradient by up to a quarter, or by 0.04 × 10²¹ V/m² where it is small.", "Where the asymmetry is near 1, Vzz's sign and axis say little.", "The remaining notes are on the crystal's structure and ground state.", "The crystal lies 37 meV per atom above another structure of this formula, one built by analogy with a form of HfNiSn, in space group F-43m."]}, "run_times": {"this_property": ["Our DFT code, r²SCAN single point with electric field gradients, 2 runs (12 atoms): 20 s (1,008 k-points) and 26 s (500 k-points) on 16 vCPUs.", "Our DFT code, r²SCAN single point (12 atoms, 500 k-points): 20 s on 16 vCPUs (AMD EPYC).", "Together these used 18 vCPU-minutes."]}}